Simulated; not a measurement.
{"material": "amorphous Si₃N₄ on 4H-SiC", "family": "amorphous insulators on GaN and silicon carbide", "design": {"channel": "4H-SiC", "host": "Si", "guest": "Si", "share": 0.4, "nitrogen": 1}, "what": "one periodic stack of amorphous Si₃N₄ and 4H-SiC(0001), with two interfaces", "formula": "C120H24N80Si174", "method": "Quenched from the melt with the learned potential PET-MAD, and partly relaxed in r²SCAN with the channel's inner planes held. The barriers use this stack's line-up, HSE06 edges for the channel, and dielectric-dependent PBE0 edges for the vibrating glass. The channel is two mirrored halves, whose backs are capped with hydrogen and face each other across a gap.", "check_against_measurements": {"summary": "Barriers for holes were compared with 18 photoemission values from three groups, mostly of simple oxides on GaN. A change of insulator within one group's values was 0.63 eV off, against 1.03 eV for predicting no change, but among the metal oxides alone it was hardly better than predicting no change. Barriers for electrons failed the same check (1.6 eV off, no better than no change), and oxynitrides, the interface's own dipole and the other properties are unchecked.", "properties": {"barrier for holes": {"bar": "missed, with an error in a change of 0.63 eV, where 0.5 was allowed and predicting no change gives 1.03", "least_change_taken_as_resolved": "0.65 eV"}}, "failed": {"barrier for electrons": "an error in a change of 1.63 eV, against a bar of 0.50 and 1.60 for predicting no change"}}, "known_limit": "Against 12 measured cases on GaN and SiC, ten of this method's conduction edges were within about 0.8 eV, as often high as low. MgO's was about 3 eV too low, and that of an oxide of Al and Ti 1.5 eV too high. So a change in the barrier for electrons between insulators was no better than predicting none.", "caveats": ["By our own rule, a cell is partly crystallised if its cations' strongest Bragg peak is over half a perfect crystal's. Glassy ones have 0.15 to 0.4 of it, and some lie between.", "The hybrid's gaps of these glasses can miss those of real films by about 2 eV either way. Silica's is 9.9 eV against a measured 8.9 (Afanas'ev and Stesmans, 2000), and MgO's barriers on GaN are 2.3 eV for holes and 0.1 for electrons, against a measured 1.2 and 2.8 (Supardan and colleagues, 2019)."], "quench_ps": 13.8, "partly_crystallised": false, "strongest_bragg_peak_of_the_cations": 0.251, "barriers_ev": {"electrons": 1.064, "holes": 0.454}, "r2scan_gap_at_one_k_point_ev": 1.909, "largest_force_left_ev_angstrom": 0.041, "structure_from_learned_potential": {"lattice_angstrom": [[9.228, 5.328, 0.0], [-9.228, 5.328, 0.0], [0.0, 0.0, 44.688]], "sites_fractional": [["Si", 0.0062, 0.4955, 0.6126], ["Si", 0.1703, 0.8285, 0.6116], ["Si", 0.0068, 0.0035, 0.6141], ["Si", 0.1617, 0.3257, 0.6165], ["Si", 0.338, 0.6675, 0.6149], ["Si", 0.3337, 0.1632, 0.6154], ["Si", 0.5036, 0.5012, 0.6125], ["Si", 0.6723, 0.8347, 0.6116], ["Si", 0.5025, 0.9975, 0.6127], ["Si", 0.6694, 0.3374, 0.6123], ["Si", 0.8421, 0.6702, 0.6108], ["Si", 0.8274, 0.1682, 0.6152], ["C", 0.1715, 0.6632, 0.5981], ["C", 0.3362, 0.9987, 0.5997], ["C", 0.1709, 0.1675, 0.6], ["C", 0.3323, 0.4976, 0.6016], ["C", 0.5036, 0.8318, 0.5986], ["C", 0.4999, 0.3325, 0.5996], ["C", 0.6722, 0.6681, 0.5981], ["C", 0.8378, 0.0047, 0.6002], ["C", 0.6654, 0.1678, 0.5992], ["C", 0.8396, 0.5015, 0.5985], ["C", 0.0063, 0.837, 0.5987], ["C", 0.9984, 0.3274, 0.6], ["Si", 0.1679, 0.6658, 0.5565], ["Si", 0.334, 0.0002, 0.5571], ["Si", 0.1674, 0.1671, 0.5575], ["Si", 0.3323, 0.4993, 0.5579], ["Si", 0.5001, 0.8327, 0.5567], ["Si", 0.4993, 0.3327, 0.5572], ["Si", 0.6675, 0.667, 0.5563], ["Si", 0.8345, 0.0017, 0.5573], ["Si", 0.6664, 0.1668, 0.5569], ["Si", 0.8345, 0.5003, 0.5565], ["Si", 0.0012, 0.8343, 0.5565], ["Si", 0.9996, 0.3317, 0.5574], ["C", 0.1667, 0.5, 0.5429], ["C", 0.3333, 0.8333, 0.5429], ["C", 0.1667, 1.0, 0.5429], ["C", 0.3333, 0.3333, 0.5429], ["C", 0.5, 0.6667, 0.5429], ["C", 0.5, 0.1667, 0.5429], ["C", 0.6667, 0.5, 0.5429], ["C", 0.8333, 0.8333, 0.5429], ["C", 0.6667, 1.0, 0.5429], ["C", 0.8333, 0.3333, 0.5429], ["C", 0.0, 0.6667, 0.5429], ["C", 0.0, 0.1667, 0.5429], ["Si", 0.1667, 0.5, 0.5005], ["Si", 0.3333, 0.8333, 0.5005], ["Si", 0.1667, 1.0, 0.5005], ["Si", 0.3333, 0.3333, 0.5005], ["Si", 0.5, 0.6667, 0.5005], ["Si", 0.5, 0.1667, 0.5005], ["Si", 0.6667, 0.5, 0.5005], ["Si", 0.8333, 0.8333, 0.5005], ["Si", 0.6667, 1.0, 0.5005], ["Si", 0.8333, 0.3333, 0.5005], ["Si", 0.0, 0.6667, 0.5005], ["Si", 0.0, 0.1667, 0.5005], ["C", 0.1667, 0.6667, 0.4864], ["C", 0.3333, 0.0, 0.4864], ["C", 0.1667, 0.1667, 0.4864], ["C", 0.3333, 0.5, 0.4864], ["C", 0.5, 0.8333, 0.4864], ["C", 0.5, 0.3333, 0.4864], ["C", 0.6667, 0.6667, 0.4864], ["C", 0.8333, 0.0, 0.4864], ["C", 0.6667, 0.1667, 0.4864], ["C", 0.8333, 0.5, 0.4864], ["C", 0.0, 0.8333, 0.4864], ["C", 0.0, 0.3333, 0.4864], ["Si", 0.1667, 0.6667, 0.4442], ["Si", 0.3333, 0.0, 0.4442], ["Si", 0.1667, 0.1667, 0.4442], ["Si", 0.3333, 0.5, 0.4442], ["Si", 0.5, 0.8333, 0.4442], ["Si", 0.5, 0.3333, 0.4442], ["Si", 0.6667, 0.6667, 0.4442], ["Si", 0.8333, 0.0, 0.4442], ["Si", 0.6667, 0.1667, 0.4442], ["Si", 0.8333, 0.5, 0.4442], ["Si", 0.0, 0.8333, 0.4442], ["Si", 0.0, 0.3333, 0.4442], ["C", 1.0, 0.5, 0.4302], ["C", 0.1667, 0.8333, 0.4302], ["C", 0.0, 0.0, 0.4302], ["C", 0.1667, 0.3333, 0.4302], ["C", 0.3333, 0.6667, 0.4302], ["C", 0.3333, 0.1667, 0.4302], ["C", 0.5, 0.5, 0.4302], ["C", 0.6667, 0.8333, 0.4302], ["C", 0.5, 1.0, 0.4302], ["C", 0.6667, 0.3333, 0.4302], ["C", 0.8333, 0.6667, 0.4302], ["C", 0.8333, 0.1667, 0.4302], ["Si", 1.0, 0.5, 0.3879], ["Si", 0.1667, 0.8333, 0.3879], ["Si", 0.0, 0.0, 0.3879], ["Si", 0.1667, 0.3333, 0.3879], ["Si", 0.3333, 0.6667, 0.3879], ["Si", 0.3333, 0.1667, 0.3879], ["Si", 0.5, 0.5, 0.3879], ["Si", 0.6667, 0.8333, 0.3879], ["Si", 0.5, 1.0, 0.3879], ["Si", 0.6667, 0.3333, 0.3879], ["Si", 0.8333, 0.6667, 0.3879], ["Si", 0.8333, 0.1667, 0.3879], ["C", 0.1667, 0.6667, 0.3737], ["C", 0.3333, 0.0, 0.3737], ["C", 0.1667, 0.1667, 0.3737], ["C", 0.3333, 0.5, 0.3737], ["C", 0.5, 0.8333, 0.3737], ["C", 0.5, 0.3333, 0.3737], ["C", 0.6667, 0.6667, 0.3737], ["C", 0.8333, 0.0, 0.3737], ["C", 0.6667, 0.1667, 0.3737], ["C", 0.8333, 0.5, 0.3737], ["C", 0.0, 0.8333, 0.3737], ["C", 0.0, 0.3333, 0.3737], ["H", 0.1667, 0.6667, 0.3498], ["H", 0.3333, 0.0, 0.3498], ["H", 0.1667, 0.1667, 0.3498], ["H", 0.3333, 0.5, 0.3498], ["H", 0.5, 0.8333, 0.3498], ["H", 0.5, 0.3333, 0.3498], ["H", 0.6667, 0.6667, 0.3498], ["H", 0.8333, 0.0, 0.3498], ["H", 0.6667, 0.1667, 0.3498], ["H", 0.8333, 0.5, 0.3498], ["H", 0.0, 0.8333, 0.3498], ["H", 0.0, 0.3333, 0.3498], ["Si", 0.9926, 0.5002, 0.0001], ["Si", 0.1605, 0.8432, 0.9998], ["Si", 0.9888, 0.9987, 0.9993], ["Si", 0.1646, 0.3469, 0.9976], ["Si", 0.3332, 0.674, 0.0001], ["Si", 0.3343, 0.1779, 0.9983], ["Si", 0.5045, 0.511, 0.9975], ["Si", 0.6586, 0.8423, 0.9998], ["Si", 0.4905, 0.0057, 0.0002], ["Si", 0.6668, 0.3389, 0.9991], ["Si", 0.8323, 0.6699, 0.999], ["Si", 0.8329, 0.1697, 0.0014], ["C", 0.1624, 0.6716, 0.0122], ["C", 0.328, 0.0085, 0.0144], ["C", 0.162, 0.1726, 0.0104], ["C", 0.3345, 0.5059, 0.0128], ["C", 0.4945, 0.8401, 0.0148], ["C", 0.4999, 0.3414, 0.0131], ["C", 0.6667, 0.676, 0.0122], ["C", 0.8279, 0.0023, 0.0151], ["C", 0.6634, 0.1701, 0.013], ["C", 0.8297, 0.5042, 0.0144], ["C", 0.9942, 0.8362, 0.0145], ["C", 0.9983, 0.338, 0.0149], ["Si", 0.1658, 0.6675, 0.0556], ["Si", 0.3324, 0.0017, 0.0564], ["Si", 0.1659, 0.1679, 0.055], ["Si", 0.3336, 0.5005, 0.0556], ["Si", 0.4992, 0.8345, 0.0566], ["Si", 0.5, 0.3348, 0.0557], ["Si", 0.6668, 0.6682, 0.0555], ["Si", 0.8324, 0.9999, 0.0567], ["Si", 0.666, 0.1673, 0.056], ["Si", 0.8326, 0.5007, 0.0564], ["Si", 0.9988, 0.8335, 0.0564], ["Si", 0.0002, 0.3342, 0.0565], ["C", 0.1667, 0.5, 0.0703], ["C", 0.3333, 0.8333, 0.0703], ["C", 0.1667, 1.0, 0.0703], ["C", 0.3333, 0.3333, 0.0703], ["C", 0.5, 0.6667, 0.0703], ["C", 0.5, 0.1667, 0.0703], ["C", 0.6667, 0.5, 0.0703], ["C", 0.8333, 0.8333, 0.0703], ["C", 0.6667, 1.0, 0.0703], ["C", 0.8333, 0.3333, 0.0703], ["C", 0.0, 0.6667, 0.0703], ["C", 0.0, 0.1667, 0.0703], ["Si", 0.1667, 0.5, 0.1127], ["Si", 0.3333, 0.8333, 0.1127], ["Si", 0.1667, 1.0, 0.1127], ["Si", 0.3333, 0.3333, 0.1127], ["Si", 0.5, 0.6667, 0.1127], ["Si", 0.5, 0.1667, 0.1127], ["Si", 0.6667, 0.5, 0.1127], ["Si", 0.8333, 0.8333, 0.1127], ["Si", 0.6667, 1.0, 0.1127], ["Si", 0.8333, 0.3333, 0.1127], ["Si", 0.0, 0.6667, 0.1127], ["Si", 0.0, 0.1667, 0.1127], ["C", 0.1667, 0.6667, 0.1268], ["C", 0.3333, 0.0, 0.1268], ["C", 0.1667, 0.1667, 0.1268], ["C", 0.3333, 0.5, 0.1268], ["C", 0.5, 0.8333, 0.1268], ["C", 0.5, 0.3333, 0.1268], ["C", 0.6667, 0.6667, 0.1268], ["C", 0.8333, 0.0, 0.1268], ["C", 0.6667, 0.1667, 0.1268], ["C", 0.8333, 0.5, 0.1268], ["C", 0.0, 0.8333, 0.1268], ["C", 0.0, 0.3333, 0.1268], ["Si", 0.1667, 0.6667, 0.169], ["Si", 0.3333, 0.0, 0.169], ["Si", 0.1667, 0.1667, 0.169], ["Si", 0.3333, 0.5, 0.169], ["Si", 0.5, 0.8333, 0.169], ["Si", 0.5, 0.3333, 0.169], ["Si", 0.6667, 0.6667, 0.169], ["Si", 0.8333, 0.0, 0.169], ["Si", 0.6667, 0.1667, 0.169], ["Si", 0.8333, 0.5, 0.169], ["Si", 0.0, 0.8333, 0.169], ["Si", 0.0, 0.3333, 0.169], ["C", 1.0, 0.5, 0.183], ["C", 0.1667, 0.8333, 0.183], ["C", 0.0, 0.0, 0.183], ["C", 0.1667, 0.3333, 0.183], ["C", 0.3333, 0.6667, 0.183], ["C", 0.3333, 0.1667, 0.183], ["C", 0.5, 0.5, 0.183], ["C", 0.6667, 0.8333, 0.183], ["C", 0.5, 1.0, 0.183], ["C", 0.6667, 0.3333, 0.183], ["C", 0.8333, 0.6667, 0.183], ["C", 0.8333, 0.1667, 0.183], ["Si", 1.0, 0.5, 0.2254], ["Si", 0.1667, 0.8333, 0.2254], ["Si", 0.0, 0.0, 0.2254], ["Si", 0.1667, 0.3333, 0.2254], ["Si", 0.3333, 0.6667, 0.2254], ["Si", 0.3333, 0.1667, 0.2254], ["Si", 0.5, 0.5, 0.2254], ["Si", 0.6667, 0.8333, 0.2254], ["Si", 0.5, 1.0, 0.2254], ["Si", 0.6667, 0.3333, 0.2254], ["Si", 0.8333, 0.6667, 0.2254], ["Si", 0.8333, 0.1667, 0.2254], ["C", 0.1667, 0.6667, 0.2395], ["C", 0.3333, 0.0, 0.2395], ["C", 0.1667, 0.1667, 0.2395], ["C", 0.3333, 0.5, 0.2395], ["C", 0.5, 0.8333, 0.2395], ["C", 0.5, 0.3333, 0.2395], ["C", 0.6667, 0.6667, 0.2395], ["C", 0.8333, 0.0, 0.2395], ["C", 0.6667, 0.1667, 0.2395], ["C", 0.8333, 0.5, 0.2395], ["C", 0.0, 0.8333, 0.2395], ["C", 0.0, 0.3333, 0.2395], ["H", 0.1667, 0.6667, 0.2634], ["H", 0.3333, 0.0, 0.2634], ["H", 0.1667, 0.1667, 0.2634], ["H", 0.3333, 0.5, 0.2634], ["H", 0.5, 0.8333, 0.2634], ["H", 0.5, 0.3333, 0.2634], ["H", 0.6667, 0.6667, 0.2634], ["H", 0.8333, 0.0, 0.2634], ["H", 0.6667, 0.1667, 0.2634], ["H", 0.8333, 0.5, 0.2634], ["H", 0.0, 0.8333, 0.2634], ["H", 0.0, 0.3333, 0.2634], ["N", 0.8037, 0.0046, 0.9092], ["Si", 0.6001, 0.9205, 0.7412], ["N", 0.7041, 0.2878, 0.8718], ["N", 0.6933, 0.6512, 0.7538], ["N", 0.8561, 0.3575, 0.6991], ["N", 0.3643, 0.1873, 0.9585], ["Si", 0.5641, 0.6514, 0.7767], ["Si", 0.9766, 0.3273, 0.948], ["Si", 0.555, 0.1647, 0.7388], ["N", 0.0067, 0.9949, 0.6534], ["Si", 0.8584, 0.5136, 0.7125], ["Si", 0.0644, 0.449, 0.796], ["Si", 0.784, 0.7004, 0.8286], ["N", 0.7229, 0.5426, 0.7005], ["N", 0.6394, 0.4728, 0.7984], ["Si", 0.1762, 0.5757, 0.8779], ["Si", 0.5362, 0.5653, 0.9216], ["Si", 0.8839, 0.3802, 0.8868], ["N", 0.4106, 0.0472, 0.858], ["Si", 0.112, 0.3122, 0.7322], ["Si", 0.2584, 0.7778, 0.8243], ["Si", 0.8584, 0.8436, 0.6662], ["Si", 0.598, 0.8896, 0.8225], ["N", 0.0004, 0.1746, 0.7064], ["N", 0.5392, 0.6613, 0.7036], ["Si", 0.66, 0.9871, 0.6673], ["Si", 0.251, 0.5469, 0.939], ["N", 0.3646, 0.6885, 0.655], ["N", 0.2331, 0.431, 0.8672], ["N", 0.6191, 0.9666, 0.8577], ["N", 0.425, 0.8172, 0.8098], ["N", 0.8811, 0.3581, 0.7978], ["N", 0.6725, 0.3551, 0.9598], ["N", 0.6444, 0.7264, 0.9006], ["Si", 0.9561, 0.1499, 0.8956], ["N", 0.1782, 0.954, 0.7549], ["N", 0.9934, 0.9987, 0.8016], ["Si", 0.267, 0.1467, 0.7454], ["N", 0.3106, 0.1488, 0.6535], ["Si", 0.3159, 0.0113, 0.9471], ["N", 0.9498, 0.2957, 0.9096], ["N", 0.9064, 0.7159, 0.7981], ["N", 0.9765, 0.8513, 0.9069], ["N", 0.8549, 0.8551, 0.8524], ["Si", 0.9831, 0.8334, 0.9461], ["Si", 0.6904, 0.676, 0.7167], ["N", 0.7894, 0.9738, 0.752], ["Si", 0.1385, 0.0111, 0.8953], ["Si", 0.5183, 0.3467, 0.9465], ["N", 0.8443, 0.846, 0.7035], ["Si", 0.1362, 0.5719, 0.7257], ["N", 0.1494, 0.0423, 0.8572], ["Si", 0.8696, 0.3736, 0.7596], ["N", 0.5267, 0.5062, 0.9592], ["N", 0.9592, 0.4677, 0.9619], ["Si", 0.3536, 0.9067, 0.8857], ["N", 0.0176, 0.4908, 0.651], ["N", 0.0521, 0.4207, 0.7538], ["N", 0.1524, 0.88, 0.9618], ["N", 0.3849, 0.5302, 0.786], ["N", 0.312, 0.9213, 0.698], ["Si", 0.252, 0.3531, 0.8977], ["Si", 0.7088, 0.2595, 0.677], ["N", 0.6837, 0.8398, 0.6516], ["N", 0.6764, 0.7735, 0.8073], ["N", 0.279, 0.9871, 0.9091], ["N", 0.5321, 0.5282, 0.6507], ["N", 0.5868, 0.185, 0.8136], ["Si", 0.9913, 0.0186, 0.8411], ["N", 0.3456, 0.2372, 0.8124], ["N", 0.5476, 0.4123, 0.9082], ["N", 0.8502, 0.6756, 0.6509], ["Si", 0.777, 0.5803, 0.7752], ["Si", 0.8203, 0.9543, 0.7883], ["N", 0.4547, 0.9875, 0.9615], ["Si", 0.2724, 0.3445, 0.7938], ["N", 0.6446, 0.8722, 0.9609], ["Si", 0.1557, 0.1543, 0.6731], ["N", 0.7504, 0.5964, 0.8623], ["Si", 0.8339, 0.4997, 0.9458], ["N", 0.1514, 0.3842, 0.9598], ["Si", 0.8146, 0.7585, 0.885], ["Si", 0.078, 0.3343, 0.847], ["N", 0.1744, 0.7992, 0.6494], ["Si", 0.3483, 0.6885, 0.7797], ["Si", 0.85, 0.0064, 0.7163], ["N", 0.2555, 0.1506, 0.7061], ["Si", 0.0244, 0.3517, 0.6781], ["Si", 0.5908, 0.1333, 0.8512], ["N", 0.2092, 0.9071, 0.8139], ["N", 0.1276, 0.2912, 0.6547], ["N", 0.2524, 0.7511, 0.8629], ["N", 0.4779, 0.9838, 0.746], ["N", 0.1676, 0.5933, 0.914], ["N", 0.0374, 0.6383, 0.7036], ["N", 0.7165, 0.215, 0.7561], ["Si", 0.3703, 0.1065, 0.6869], ["N", 0.5013, 0.978, 0.6517], ["N", 0.8561, 0.5186, 0.7503], ["Si", 0.2897, 0.0692, 0.8344], ["N", 0.8419, 0.4922, 0.9075], ["Si", 0.3386, 0.8398, 0.6672], ["N", 0.1765, 0.625, 0.8016], ["N", 0.1627, 0.452, 0.7046], ["N", 0.7366, 0.0394, 0.8041], ["N", 0.9431, 0.9598, 0.9612], ["Si", 0.6904, 0.4408, 0.8846], ["Si", 0.4813, 0.8545, 0.9474], ["N", 0.1225, 0.3383, 0.8102], ["N", 0.3559, 0.6886, 0.9617], ["Si", 0.7277, 0.1896, 0.7951], ["Si", 0.2935, 0.8865, 0.7374], ["N", 0.0134, 0.4506, 0.8585], ["N", 0.5135, 0.7625, 0.7596], ["N", 0.7868, 0.1624, 0.6547], ["N", 0.677, 0.3614, 0.6506], ["N", 0.68, 0.9851, 0.7047], ["N", 0.8575, 0.6642, 0.9593], ["N", 0.252, 0.7134, 0.7461], ["N", 0.4797, 0.8787, 0.9087], ["N", 0.5538, 0.1946, 0.6994], ["Si", 0.5162, 0.2921, 0.7959], ["Si", 0.8127, 0.9982, 0.9481], ["Si", 0.5027, 0.6586, 0.6688], ["Si", 0.0366, 0.6481, 0.6657], ["N", 0.3568, 0.4981, 0.9182], ["Si", 0.6774, 0.513, 0.6641], ["Si", 0.0711, 0.885, 0.79], ["N", 0.1312, 0.1723, 0.9063], ["N", 0.2043, 0.2612, 0.7575], ["Si", 0.6338, 0.8926, 0.8923], ["N", 0.966, 0.1559, 0.8567], ["N", 0.4542, 0.2273, 0.7574], ["N", 0.8554, 0.164, 0.9631]]}, "structure_after_r2scan": {"lattice_angstrom": [[9.228, 5.328, 0.0], [-9.228, 5.328, 0.0], [0.0, 0.0, 44.688]], "sites_fractional": [["Si", 0.0069, 0.4953, 0.6121], ["Si", 0.1708, 0.8274, 0.6118], ["Si", 0.0064, 0.0014, 0.6148], ["Si", 0.1601, 0.3225, 0.6169], ["Si", 0.3387, 0.6649, 0.6151], ["Si", 0.3326, 0.1608, 0.6161], ["Si", 0.5035, 0.4976, 0.6127], ["Si", 0.6719, 0.8314, 0.6118], ["Si", 0.5022, 0.9949, 0.6129], ["Si", 0.6689, 0.334, 0.6122], ["Si", 0.8418, 0.6672, 0.6108], ["Si", 0.8264, 0.1648, 0.6151], ["C", 0.1724, 0.6626, 0.5981], ["C", 0.3364, 0.9972, 0.5999], ["C", 0.17, 0.1652, 0.6004], ["C", 0.3319, 0.4945, 0.6018], ["C", 0.5037, 0.8297, 0.5987], ["C", 0.4996, 0.3297, 0.5997], ["C", 0.6718, 0.6654, 0.5983], ["C", 0.8374, 0.0018, 0.6004], ["C", 0.665, 0.1652, 0.599], ["C", 0.8392, 0.4993, 0.5985], ["C", 0.0058, 0.835, 0.599], ["C", 0.9981, 0.326, 0.6], ["Si", 0.1684, 0.6658, 0.5566], ["Si", 0.3341, 0.0, 0.5573], ["Si", 0.1673, 0.1667, 0.5578], ["Si", 0.3322, 0.4987, 0.558], ["Si", 0.5002, 0.8323, 0.5568], ["Si", 0.499, 0.332, 0.5573], ["Si", 0.6676, 0.6666, 0.5564], ["Si", 0.8345, 0.0013, 0.5574], ["Si", 0.6661, 0.1663, 0.5568], ["Si", 0.8345, 0.5, 0.5565], ["Si", 0.0013, 0.8341, 0.5567], ["Si", 0.9994, 0.3314, 0.5574], ["C", 0.1667, 0.5, 0.5429], ["C", 0.3333, 0.8333, 0.5429], ["C", 0.1667, 1.0, 0.5429], ["C", 0.3333, 0.3333, 0.5429], ["C", 0.5, 0.6667, 0.5429], ["C", 0.5, 0.1667, 0.5429], ["C", 0.6667, 0.5, 0.5429], ["C", 0.8333, 0.8333, 0.5429], ["C", 0.6667, 1.0, 0.5429], ["C", 0.8333, 0.3333, 0.5429], ["C", 0.0, 0.6667, 0.5429], ["C", 0.0, 0.1667, 0.5429], ["Si", 0.1667, 0.5, 0.5005], ["Si", 0.3333, 0.8333, 0.5005], ["Si", 0.1667, 1.0, 0.5005], ["Si", 0.3333, 0.3333, 0.5005], ["Si", 0.5, 0.6667, 0.5005], ["Si", 0.5, 0.1667, 0.5005], ["Si", 0.6667, 0.5, 0.5005], ["Si", 0.8333, 0.8333, 0.5005], ["Si", 0.6667, 1.0, 0.5005], ["Si", 0.8333, 0.3333, 0.5005], ["Si", 0.0, 0.6667, 0.5005], ["Si", 0.0, 0.1667, 0.5005], ["C", 0.1667, 0.6667, 0.4864], ["C", 0.3333, 0.0, 0.4864], ["C", 0.1667, 0.1667, 0.4864], ["C", 0.3333, 0.5, 0.4864], ["C", 0.5, 0.8333, 0.4864], ["C", 0.5, 0.3333, 0.4864], ["C", 0.6667, 0.6667, 0.4864], ["C", 0.8333, 0.0, 0.4864], ["C", 0.6667, 0.1667, 0.4864], ["C", 0.8333, 0.5, 0.4864], ["C", 0.0, 0.8333, 0.4864], ["C", 0.0, 0.3333, 0.4864], ["Si", 0.1667, 0.6667, 0.4442], ["Si", 0.3333, 0.0, 0.4442], ["Si", 0.1667, 0.1667, 0.4442], ["Si", 0.3333, 0.5, 0.4442], ["Si", 0.5, 0.8333, 0.4442], ["Si", 0.5, 0.3333, 0.4442], ["Si", 0.6667, 0.6667, 0.4442], ["Si", 0.8333, 0.0, 0.4442], ["Si", 0.6667, 0.1667, 0.4442], ["Si", 0.8333, 0.5, 0.4442], ["Si", 0.0, 0.8333, 0.4442], ["Si", 0.0, 0.3333, 0.4442], ["C", 1.0, 0.5, 0.4302], ["C", 0.1667, 0.8333, 0.4302], ["C", 0.0, 0.0, 0.4302], ["C", 0.1667, 0.3333, 0.4302], ["C", 0.3333, 0.6667, 0.4302], ["C", 0.3333, 0.1667, 0.4302], ["C", 0.5, 0.5, 0.4302], ["C", 0.6667, 0.8333, 0.4302], ["C", 0.5, 1.0, 0.4302], ["C", 0.6667, 0.3333, 0.4302], ["C", 0.8333, 0.6667, 0.4302], ["C", 0.8333, 0.1667, 0.4302], ["Si", 1.0, 0.5, 0.3879], ["Si", 0.1667, 0.8333, 0.3879], ["Si", 0.0, 0.0, 0.3879], ["Si", 0.1667, 0.3333, 0.3879], ["Si", 0.3333, 0.6667, 0.3879], ["Si", 0.3333, 0.1667, 0.3879], ["Si", 0.5, 0.5, 0.3879], ["Si", 0.6667, 0.8333, 0.3879], ["Si", 0.5, 1.0, 0.3879], ["Si", 0.6667, 0.3333, 0.3879], ["Si", 0.8333, 0.6667, 0.3879], ["Si", 0.8333, 0.1667, 0.3879], ["C", 0.1667, 0.6667, 0.3737], ["C", 0.3333, 0.0, 0.3737], ["C", 0.1667, 0.1667, 0.3737], ["C", 0.3333, 0.5, 0.3737], ["C", 0.5, 0.8333, 0.3737], ["C", 0.5, 0.3333, 0.3737], ["C", 0.6667, 0.6667, 0.3737], ["C", 0.8333, 0.0, 0.3737], ["C", 0.6667, 0.1667, 0.3737], ["C", 0.8333, 0.5, 0.3737], ["C", 0.0, 0.8333, 0.3737], ["C", 0.0, 0.3333, 0.3737], ["H", 0.1667, 0.6667, 0.3498], ["H", 0.3333, 0.0, 0.3498], ["H", 0.1667, 0.1667, 0.3498], ["H", 0.3333, 0.5, 0.3498], ["H", 0.5, 0.8333, 0.3498], ["H", 0.5, 0.3333, 0.3498], ["H", 0.6667, 0.6667, 0.3498], ["H", 0.8333, 0.0, 0.3498], ["H", 0.6667, 0.1667, 0.3498], ["H", 0.8333, 0.5, 0.3498], ["H", 0.0, 0.8333, 0.3498], ["H", 0.0, 0.3333, 0.3498], ["Si", 0.993, 0.4965, 0.0003], ["Si", 0.1608, 0.84, 0.0001], ["Si", 0.9893, 0.9954, 0.9997], ["Si", 0.1644, 0.343, 0.9981], ["Si", 0.3335, 0.67, 0.0002], ["Si", 0.3347, 0.174, 0.9986], ["Si", 0.5041, 0.5068, 0.9976], ["Si", 0.659, 0.839, 0.0001], ["Si", 0.4903, 0.0013, 0.0005], ["Si", 0.6671, 0.3357, 0.9996], ["Si", 0.8329, 0.6665, 0.9992], ["Si", 0.8335, 0.1663, 0.0015], ["C", 0.1631, 0.6689, 0.0122], ["C", 0.3285, 0.0055, 0.0147], ["C", 0.1624, 0.1695, 0.0105], ["C", 0.3346, 0.5026, 0.0131], ["C", 0.4947, 0.8367, 0.0151], ["C", 0.5001, 0.3382, 0.0134], ["C", 0.6668, 0.6727, 0.0123], ["C", 0.8283, 0.9993, 0.0154], ["C", 0.6636, 0.1669, 0.013], ["C", 0.8302, 0.5012, 0.0147], ["C", 0.9946, 0.8332, 0.0149], ["C", 0.9984, 0.3349, 0.0153], ["Si", 0.1658, 0.6669, 0.0556], ["Si", 0.3324, 0.0011, 0.0565], ["Si", 0.1659, 0.1672, 0.055], ["Si", 0.3336, 0.4999, 0.0557], ["Si", 0.4992, 0.8339, 0.0567], ["Si", 0.4999, 0.3343, 0.0558], ["Si", 0.6668, 0.6678, 0.0555], ["Si", 0.8324, 0.9993, 0.0568], ["Si", 0.6659, 0.1666, 0.056], ["Si", 0.8326, 0.5002, 0.0565], ["Si", 0.9987, 0.8329, 0.0565], ["Si", 0.0, 0.3336, 0.0567], ["C", 0.1667, 0.5, 0.0703], ["C", 0.3333, 0.8333, 0.0703], ["C", 0.1667, 1.0, 0.0703], ["C", 0.3333, 0.3333, 0.0703], ["C", 0.5, 0.6667, 0.0703], ["C", 0.5, 0.1667, 0.0703], ["C", 0.6667, 0.5, 0.0703], ["C", 0.8333, 0.8333, 0.0703], ["C", 0.6667, 1.0, 0.0703], ["C", 0.8333, 0.3333, 0.0703], ["C", 0.0, 0.6667, 0.0703], ["C", 0.0, 0.1667, 0.0703], ["Si", 0.1667, 0.5, 0.1127], ["Si", 0.3333, 0.8333, 0.1127], ["Si", 0.1667, 1.0, 0.1127], ["Si", 0.3333, 0.3333, 0.1127], ["Si", 0.5, 0.6667, 0.1127], ["Si", 0.5, 0.1667, 0.1127], ["Si", 0.6667, 0.5, 0.1127], ["Si", 0.8333, 0.8333, 0.1127], ["Si", 0.6667, 1.0, 0.1127], ["Si", 0.8333, 0.3333, 0.1127], ["Si", 0.0, 0.6667, 0.1127], ["Si", 0.0, 0.1667, 0.1127], ["C", 0.1667, 0.6667, 0.1268], ["C", 0.3333, 0.0, 0.1268], ["C", 0.1667, 0.1667, 0.1268], ["C", 0.3333, 0.5, 0.1268], ["C", 0.5, 0.8333, 0.1268], ["C", 0.5, 0.3333, 0.1268], ["C", 0.6667, 0.6667, 0.1268], ["C", 0.8333, 0.0, 0.1268], ["C", 0.6667, 0.1667, 0.1268], ["C", 0.8333, 0.5, 0.1268], ["C", 0.0, 0.8333, 0.1268], ["C", 0.0, 0.3333, 0.1268], ["Si", 0.1667, 0.6667, 0.169], ["Si", 0.3333, 0.0, 0.169], ["Si", 0.1667, 0.1667, 0.169], ["Si", 0.3333, 0.5, 0.169], ["Si", 0.5, 0.8333, 0.169], ["Si", 0.5, 0.3333, 0.169], ["Si", 0.6667, 0.6667, 0.169], ["Si", 0.8333, 0.0, 0.169], ["Si", 0.6667, 0.1667, 0.169], ["Si", 0.8333, 0.5, 0.169], ["Si", 0.0, 0.8333, 0.169], ["Si", 0.0, 0.3333, 0.169], ["C", 1.0, 0.5, 0.183], ["C", 0.1667, 0.8333, 0.183], ["C", 0.0, 0.0, 0.183], ["C", 0.1667, 0.3333, 0.183], ["C", 0.3333, 0.6667, 0.183], ["C", 0.3333, 0.1667, 0.183], ["C", 0.5, 0.5, 0.183], ["C", 0.6667, 0.8333, 0.183], ["C", 0.5, 1.0, 0.183], ["C", 0.6667, 0.3333, 0.183], ["C", 0.8333, 0.6667, 0.183], ["C", 0.8333, 0.1667, 0.183], ["Si", 1.0, 0.5, 0.2254], ["Si", 0.1667, 0.8333, 0.2254], ["Si", 0.0, 0.0, 0.2254], ["Si", 0.1667, 0.3333, 0.2254], ["Si", 0.3333, 0.6667, 0.2254], ["Si", 0.3333, 0.1667, 0.2254], ["Si", 0.5, 0.5, 0.2254], ["Si", 0.6667, 0.8333, 0.2254], ["Si", 0.5, 1.0, 0.2254], ["Si", 0.6667, 0.3333, 0.2254], ["Si", 0.8333, 0.6667, 0.2254], ["Si", 0.8333, 0.1667, 0.2254], ["C", 0.1667, 0.6667, 0.2395], ["C", 0.3333, 0.0, 0.2395], ["C", 0.1667, 0.1667, 0.2395], ["C", 0.3333, 0.5, 0.2395], ["C", 0.5, 0.8333, 0.2395], ["C", 0.5, 0.3333, 0.2395], ["C", 0.6667, 0.6667, 0.2395], ["C", 0.8333, 0.0, 0.2395], ["C", 0.6667, 0.1667, 0.2395], ["C", 0.8333, 0.5, 0.2395], ["C", 0.0, 0.8333, 0.2395], ["C", 0.0, 0.3333, 0.2395], ["H", 0.1667, 0.6667, 0.2634], ["H", 0.3333, 0.0, 0.2634], ["H", 0.1667, 0.1667, 0.2634], ["H", 0.3333, 0.5, 0.2634], ["H", 0.5, 0.8333, 0.2634], ["H", 0.5, 0.3333, 0.2634], ["H", 0.6667, 0.6667, 0.2634], ["H", 0.8333, 0.0, 0.2634], ["H", 0.6667, 0.1667, 0.2634], ["H", 0.8333, 0.5, 0.2634], ["H", 0.0, 0.8333, 0.2634], ["H", 0.0, 0.3333, 0.2634], ["N", 0.8053, 0.998, 0.9097], ["Si", 0.6039, 0.9131, 0.7412], ["N", 0.705, 0.2793, 0.8721], ["N", 0.6939, 0.6397, 0.754], ["N", 0.8613, 0.3515, 0.6977], ["N", 0.3669, 0.1815, 0.959], ["Si", 0.5675, 0.6453, 0.7767], ["Si", 0.9784, 0.3226, 0.948], ["Si", 0.5586, 0.1564, 0.7386], ["N", 0.0032, 0.9906, 0.6542], ["Si", 0.8596, 0.5045, 0.7124], ["Si", 0.0691, 0.4392, 0.7959], ["Si", 0.7877, 0.6931, 0.8287], ["N", 0.722, 0.5309, 0.7008], ["N", 0.6451, 0.4604, 0.7988], ["Si", 0.1787, 0.5669, 0.8783], ["Si", 0.5366, 0.5577, 0.9215], ["Si", 0.8854, 0.3726, 0.8869], ["N", 0.4134, 0.0394, 0.8586], ["Si", 0.1156, 0.3021, 0.7317], ["Si", 0.2614, 0.7687, 0.8246], ["Si", 0.8567, 0.8368, 0.6666], ["Si", 0.6015, 0.8816, 0.8226], ["N", 0.0134, 0.1517, 0.7081], ["N", 0.5388, 0.6517, 0.704], ["Si", 0.6606, 0.9814, 0.6676], ["Si", 0.2534, 0.541, 0.9391], ["N", 0.365, 0.6837, 0.6555], ["N", 0.2326, 0.4228, 0.868], ["N", 0.6228, 0.9593, 0.8579], ["N", 0.4284, 0.8087, 0.8104], ["N", 0.8855, 0.3479, 0.7981], ["N", 0.6737, 0.3517, 0.9604], ["N", 0.6472, 0.7197, 0.9012], ["Si", 0.958, 0.1427, 0.8958], ["N", 0.1844, 0.9476, 0.7557], ["N", 0.9968, 0.9896, 0.8019], ["Si", 0.2714, 0.14, 0.7458], ["N", 0.3083, 0.1452, 0.6542], ["Si", 0.3169, 0.0057, 0.9473], ["N", 0.9495, 0.2872, 0.9099], ["N", 0.9088, 0.7069, 0.7983], ["N", 0.9779, 0.8453, 0.9074], ["N", 0.8595, 0.8475, 0.8526], ["Si", 0.9839, 0.8289, 0.9464], ["Si", 0.6896, 0.6643, 0.7169], ["N", 0.7916, 0.964, 0.7523], ["Si", 0.1408, 0.0042, 0.8955], ["Si", 0.5198, 0.3407, 0.9467], ["N", 0.8442, 0.8325, 0.704], ["Si", 0.138, 0.566, 0.7262], ["N", 0.1525, 0.0353, 0.8576], ["Si", 0.8733, 0.3649, 0.7601], ["N", 0.5288, 0.5006, 0.9594], ["N", 0.958, 0.4603, 0.9624], ["Si", 0.3557, 0.8981, 0.886], ["N", 0.0208, 0.4972, 0.6506], ["N", 0.0557, 0.4114, 0.7539], ["N", 0.153, 0.8777, 0.9623], ["N", 0.3903, 0.5239, 0.7867], ["N", 0.3144, 0.9152, 0.6985], ["Si", 0.2549, 0.3445, 0.8979], ["Si", 0.7101, 0.2523, 0.6764], ["N", 0.6825, 0.8327, 0.6521], ["N", 0.6798, 0.7651, 0.8077], ["N", 0.2808, 0.979, 0.9094], ["N", 0.5334, 0.5231, 0.651], ["N", 0.5892, 0.1731, 0.8136], ["Si", 0.995, 0.0118, 0.8411], ["N", 0.3502, 0.2287, 0.8128], ["N", 0.5504, 0.4056, 0.9085], ["N", 0.8521, 0.6712, 0.6516], ["Si", 0.7796, 0.5703, 0.7754], ["Si", 0.8242, 0.9455, 0.7886], ["N", 0.4525, 0.9787, 0.962], ["Si", 0.2785, 0.3381, 0.794], ["N", 0.6463, 0.8702, 0.9616], ["Si", 0.1443, 0.1477, 0.6762], ["N", 0.7515, 0.5895, 0.8626], ["Si", 0.8351, 0.4945, 0.946], ["N", 0.1525, 0.3806, 0.9604], ["Si", 0.8168, 0.7517, 0.8852], ["Si", 0.0796, 0.3264, 0.8471], ["N", 0.1747, 0.7993, 0.6499], ["Si", 0.3519, 0.6808, 0.7802], ["Si", 0.8542, 0.9937, 0.7169], ["N", 0.2603, 0.1449, 0.7068], ["Si", 0.0344, 0.3724, 0.6758], ["Si", 0.5932, 0.1239, 0.8513], ["N", 0.2103, 0.8968, 0.8147], ["N", 0.1205, 0.2882, 0.6553], ["N", 0.2566, 0.7424, 0.8633], ["N", 0.4817, 0.9758, 0.7463], ["N", 0.1673, 0.5845, 0.9143], ["N", 0.0384, 0.6318, 0.7037], ["N", 0.7201, 0.2067, 0.7562], ["Si", 0.3718, 0.1022, 0.6866], ["N", 0.5006, 0.9719, 0.652], ["N", 0.8585, 0.5082, 0.7502], ["Si", 0.2922, 0.0601, 0.8348], ["N", 0.8417, 0.4829, 0.9078], ["Si", 0.3383, 0.8349, 0.6673], ["N", 0.1806, 0.6153, 0.8021], ["N", 0.1618, 0.445, 0.7047], ["N", 0.7412, 0.0309, 0.8046], ["N", 0.9419, 0.953, 0.9618], ["Si", 0.692, 0.433, 0.8846], ["Si", 0.4832, 0.8488, 0.9476], ["N", 0.128, 0.3302, 0.8107], ["N", 0.3594, 0.6822, 0.962], ["Si", 0.731, 0.1797, 0.7951], ["Si", 0.2972, 0.8797, 0.7377], ["N", 0.0153, 0.4428, 0.8589], ["N", 0.5165, 0.756, 0.76], ["N", 0.782, 0.1537, 0.6542], ["N", 0.6778, 0.3558, 0.6505], ["N", 0.6856, 0.9784, 0.7049], ["N", 0.8606, 0.6594, 0.9599], ["N", 0.2534, 0.7059, 0.7468], ["N", 0.4831, 0.8724, 0.9089], ["N", 0.5574, 0.1873, 0.6994], ["Si", 0.5198, 0.2807, 0.796], ["Si", 0.8141, 0.9939, 0.9484], ["Si", 0.5053, 0.6544, 0.6691], ["Si", 0.0337, 0.6523, 0.6659], ["N", 0.3575, 0.4896, 0.9184], ["Si", 0.6766, 0.5053, 0.6644], ["Si", 0.0747, 0.8763, 0.7902], ["N", 0.1323, 0.1641, 0.9069], ["N", 0.21, 0.2562, 0.7579], ["Si", 0.6368, 0.8853, 0.8925], ["N", 0.9685, 0.148, 0.857], ["N", 0.4578, 0.2176, 0.7577], ["N", 0.8587, 0.1598, 0.9635]]}, "definitions": "The barrier for holes is the channel's valence edge less the insulator's, and that for electrons is the insulator's conduction edge less the channel's. By our own rule, the glass's valence edge passes over one filled level for every 20 anions, which in oxides usually puts it 0.2 to 0.7 eV under the highest, and with nitrogen can put it further. Its conduction edge passes over up to as many empty levels that are spread over fewer than ten atoms.", "run_times": ["r²SCAN and HSE06 on the channel's crystal (8 atoms): 8 s on 16 vCPUs (Intel Xeon).", "melt, quench and vibrations of the glass with PET-MAD, 6 runs (133 atoms): 1,193 to 2,616 s each on 4 vCPUs (AMD EPYC, Intel Xeon).", "r²SCAN relaxation of the glass in the DFT code, 4 runs (133 atoms): 79 to 290 s each on 16 vCPUs (AMD EPYC, Intel Xeon).", "levels of the glass in the DFT code, once with HSE06 and twice with dielectric-dependent PBE0, 4 runs (133 atoms): 159 to 554 s each on 16 vCPUs (AMD EPYC).", "r²SCAN relaxation of the glass in the DFT code, with no result, 2 runs: 426 to 489 s each on 16 vCPUs (AMD EPYC, Intel Xeon).", "melt and quench of the insulator on the channel with PET-MAD, 10 runs (302 atoms): 826 to 3,247 s each on 16 vCPUs (AMD EPYC, Intel Xeon).", "r²SCAN relaxation of the stack in the DFT code, 10 runs (398 atoms): 139 to 497 s each on 16 vCPUs (AMD EPYC, Intel Xeon)."]}